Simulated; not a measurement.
{"formula": "MgZn2Cl6", "space_group": "Ibam", "property": "Bader charges", "method": {"name": "r²SCAN+rVV10, with Bader's analysis of the density", "program": "our DFT code", "known_error": "In our tests on over 100 crystals, our DFT code's and VASP's mean charges of an element differed by 0.01 e in the median, and by about 0.3 e at most, in perchlorates, where our DFT code's match a calculation with all the electrons."}, "notes": ["Sites are numbered by element in the order of the structure's list, and are given only where an element's atoms differ by 0.05 e or more.", "A Bader charge is not an oxidation state: in a salt it's usually smaller, and in an alloy it also counts how the atoms share the space.", "Our own script averages the atoms' charges, and gives any maximum of the density on a bond between two like atoms of a non-metal or metalloid to those atoms.", "The remaining notes are on the crystal's structure and ground state.", "The gap of a halide in r²SCAN+rVV10 is typically 25 to 35% too narrow, by our tests."], "caution": "The crystal's structure or ground state is in some doubt; see the notes after the results.", "structure": {"cell": {"a": 6.06, "b": 12.889, "c": 12.235}, "sites": [["Mg", "4a", 0, 0, 0.25], ["Zn", "8j", 0.1174, 0.1752, 0], ["Cl", "8j", 0.2445, 0.3422, 0], ["Cl", "16k", 0.2453, 0.3977, 0.3465]], "relaxed_in": "r²SCAN+rVV10", "starting_structure": "a calculated one from the Alexandria database"}, "values": {"mean_charges_e": {"Mg": 1.72, "Zn": 1.18, "Cl": -0.68}, "charges_of_unlike_sites_e": {"Cl1": -0.6, "Cl2": -0.72}, "mean_basin_volumes_Å3": {"Mg": 6.1, "Zn": 12.3, "Cl": 33.7}}, "ground_state": {"method": "r²SCAN+rVV10", "program": "our DFT code", "energy_above_hull_meV_per_atom": 57, "magnetic_order": "none"}, "notes_on_the_results": {"notes": ["The basins leave out 2% of the cell, where the density is under 0.001 electrons per bohr³.", "The remaining notes are on the crystal's structure and ground state.", "The crystal's relaxation moved far from the starting structure.", "The crystal's relaxation began in space group C2/c with 18 atoms in the primitive cell, and ended within 0.03 Å of the higher symmetry of space group Ibam."]}, "run_times": {"this_property": ["Our DFT code, r²SCAN+rVV10 single point with Bader charges (18 atoms, 81 k-points): 18 s on 16 vCPUs (Intel Xeon)."]}}